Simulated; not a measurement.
{"formula": "AgIn4", "space_group": "I4/m", "property": "orbital make-up of the electronic states", "method": {"name": "r²SCAN, with Löwdin's projections of the states", "program": "our DFT code", "known_error": "In our tests on 61 crystals, our DFT code and VASP agreed within 0.05 eV on a centre and 1 point on a share nine times in ten, but another choice of orbitals often changes a share by 10 to 60% of itself, and typically moves a centre by 0.1 eV, or by 0.3 for an early metal's d and 0.7 for a metal's p."}, "notes": ["Our DFT code projects the states on free atoms' orbitals, made orthogonal by Löwdin's method, and our own script averages over energy, so counts and shares are approximate.", "A shell's centre is the mean energy of the middle 80% of its filled states, over all its element's atoms, and its marks are the means around their 10% and 90% points. Its count includes its share of the bonds, so a formally empty shell has one too.", "Energies are from the Fermi level, and states are counted down to −12 eV, or −17 for In 5s and In 5p. A shell may have gaps between its marks, so its centre is a mean and needn't be a level. Weight in a distant band can pull a mark far out, and the centre too.", "Densities of states are of both spins, and are converged to about 5%, except beside narrow peaks and in dips. Those at the Fermi level are averaged over about 0.1 eV, so beside a steep edge they take in its tail.", "The rest of the states lies in shells that aren't named, such as most elements' outer s, or in no orbital, as between the atoms. Most metals' empty p shells aren't projected on, so their neighbours' counts and shares take in part of that weight.", "These states are calculated without spin–orbit coupling, which would split In 5p."], "structure": {"cell": {"a": 7.251, "c": 4.535}, "sites": [["Ag", "2a", 0, 0, 0], ["In", "8h", 0.2046, 0.3942, 0]], "relaxed_in": "r²SCAN", "starting_structure": "a calculated one from the Alexandria database"}, "values": {"filled_shells": {"Ag 4d": {"electrons_per_atom": 9.8, "centre_eV": -4.92, "lower_mark_eV": -5.6, "upper_mark_eV": -4.0}, "In 5s": {"electrons_per_atom": 1.3, "centre_eV": -4.76, "lower_mark_eV": -8.6, "upper_mark_eV": -0.9}, "In 5p": {"electrons_per_atom": 1.9, "centre_eV": -3.68, "lower_mark_eV": -7.8, "upper_mark_eV": -0.6}}, "states_at_the_fermi_level_per_eV_per_atom": 0.42, "mean_states_per_eV_per_atom_in_ranges_from_the_fermi_level": {"−1.5 to 0 eV": 0.39, "−0.3 to 0 eV": 0.45, "0 to 0.3 eV": 0.39, "0 to 1.5 eV": 0.39}, "shares_at_the_fermi_level_percent": {"In 5p": 59, "In 5s": 30, "Ag 4d": 2, "the rest": 8}, "states_at_the_fermi_level_per_eV_per_atom_of_its_element": {"Ag 4d": 0.049, "In 5s": 0.16, "In 5p": 0.31}}, "ground_state": {"method": "r²SCAN", "program": "our DFT code", "energy_above_hull_meV_per_atom": 80, "magnetic_order": "none"}, "notes_on_the_results": {"notes": ["Within 1.5 eV of the Fermi level the density of states, per eV and atom and averaged over about 0.1 eV, is highest (0.47) at −0.25 eV. Within 1.5 eV of the Fermi level it is lowest (0.33) at −0.75 eV."]}, "run_times": {"this_property": ["Our DFT code, r²SCAN single point with density of states (5 atoms, 9×9×9 k-mesh, 17×17×17 k-mesh for the density of states): 16 s on 16 vCPUs (AMD EPYC)."]}}